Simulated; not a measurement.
{"formula": "Ba2Ag4SnGe3", "space_group": "P-4m2", "property": "band gap", "method": {"name": "HSE06, without phonons or spin–orbit coupling", "program": "dft", "known_error": "In our tests HSE06 closed several narrow gaps, of up to 0.3 eV, and an optical one of 0.75 eV. A zero can also be false where the real crystal has a lower symmetry."}, "structure": {"cell": {"a": 4.632, "c": 11.185}, "sites": [["Ba", "2g", 0, 0.5, 0.2405], ["Ag", "1a", 0, 0, 0], ["Ag", "1b", 0.5, 0.5, 0], ["Ag", "2g", 0, 0.5, 0.6402], ["Sn", "1c", 0.5, 0.5, 0.5], ["Ge", "1d", 0, 0, 0.5], ["Ge", "2g", 0, 0.5, 0.8773]], "relaxed_in": "r²SCAN", "starting_structure": "a calculated one from the Alexandria database"}, "values": {"band_gap_eV": 0.0, "band_gap_with_spin_orbit_eV": null}, "ground_state": {"method": "r²SCAN", "program": "dft", "energy_above_hull_meV_per_atom": 80, "band_gap_eV": 0.0, "band_gap_with_spin_orbit_eV": 0.0, "magnetic_order": "none"}, "notes_on_the_results": {"notes": ["HSE06 with spin–orbit coupling wasn't run, since so plain a metal would have no gap with it either."]}, "run_times": {"this_property": ["HSE06 single point with band energies (10 atoms, 64 k-points, bands at 5 k-points): 42 s on 16 vCPUs (AMD EPYC)."]}}